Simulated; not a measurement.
{"material": "amorphous SiO₂/largely crystalline HfO₂ with an oxide layer of 50% C and 50% Dy", "family": "dipole layers between amorphous silica and largely crystalline hafnia", "design": {"dopant": "Dy", "codopant": "C", "share": 50}, "added_cations_1e14_per_cm2": {"C": 3.63, "Dy": 3.63}, "method": "Learned potentials made this structure. NEP89 quenched the two films, and PET-MAD relaxed them, and then, with every mass set to 25 u, melted the middle of the stack at 5000 K, held it at 3200 K for 4.5 ps, cooled it to 1400 K in 9 ps and then to 100 K, and relaxed it. r²SCAN in our DFT code at 500 eV (PAW, Γ point, dipole correction) then relaxed it for up to 12 steps, towards 0.12 eV/Å. Atoms tagged 0 stayed where the potentials put them, and those tagged 2 moved as one body. The undoped stacks' and crystalline oxides' values were calculated beforehand in our DFT code, with the same PAW files. A threshold shift is the vacuum step of a blank, which is the same stack with a layer of HfO₂, less this stack's. The learned potential is poor for open 4f shells, so it melted Y in place of Dy, and only the DFT relaxation tells the two apart. There Dy is trivalent, with its 4f electrons held in the core, so their levels are left out of the gap. In trials with C alone, no chain of bonds joined the silica to the hafnia in 12 of 16 cells. The shift of such a cell is that of two separate faces with the oxide between them, and not of a bonded gate stack. About half of the carbon was free CO₂.", "check_against_measurements": "This method missed its check: for six elements, differences between mean shifts were 0.32 V off, where 0.25 was allowed and predicting no change gives 0.44. That supports a large change's direction, and not its size. The other quantities are unchecked. No measured shift was compared for C. Measured with Dy alone, in other stacks: about −0.25 V from a 1 nm cap, of which an unknown share reached the interface (Van Elshocht et al., Journal of Vacuum Science and Technology B 27, 209, 2009).", "limits": "There is no silicon channel, gate metal or fixed charge, and the layer was put at the interface by hand. The potentials have no explicit long-range electrostatics. PET-MAD's energies favour large dipoles more than r²SCAN's do, so it probably exaggerates differences between layers. The slab's free faces can set its gap. The melt's height is fixed by an assumed volume for each oxide, which the added thickness mostly repeats.", "note": "This is one small glass. Its step scatters from glass to glass by 0.6 to 1.2 V, depending on the layer, so only the mean of many is a prediction. A state's shares are as our DFT code divides it among the atoms, and another division would give other shares.", "caution": "Some of these results are doubtful; see the notes after them.", "zero_of_the_shifts": "The blank only adds HfO₂ to HfO₂, which should shift nothing, yet its vacuum step lies 0.26 ± 0.05 V from that of the stack with no layer, for an unknown cause. So the zero of these shifts is unsure by about that much, and those from the blank were mostly more negative than the measured ones.", "threshold_shift_of_all_cells_V": {"mean": -0.302, "standard_error": 0.087, "cells": 124, "mean_from_the_stack_with_no_layer": -0.033}, "r2SCAN": {"vacuum_step_hafnia_less_silica_eV": 0.559, "slab_gap_eV": 2.217, "highest_filled_state_shares": {"O": 0.93, "Si": 0.0, "Hf": 0.06, "Dy": 0.01, "C": 0.0}, "lowest_empty_state_shares": {"O": 0.5, "Si": 0.5, "Hf": 0.0, "Dy": 0.0, "C": 0.0}, "threshold_shift_V": -1.836, "largest_force_left_eV_per_angstrom": 0.078, "dopants": {"C": {"effective_coordination_number": 2.89, "oxygen_bond_angstrom": 1.277, "share_of_its_oxygens_on_Si": 0.17, "share_of_its_oxygens_on_Hf": 0.58}, "Dy": {"effective_coordination_number": 5.68, "oxygen_bond_angstrom": 2.262, "share_of_its_oxygens_on_Si": 0.24, "share_of_its_oxygens_on_Hf": 0.71}}, "Si_O_Si_bridges": 43, "oxygens_on_one_Si": 9, "O_O_bonds": 0}, "structure_from_the_learned_potentials": {"cell_angstrom": [10.5, 10.5, 30.0], "elements": "O O O O O O Si O Si Si Si O O O O O Si Si Si O O O O O O Si Si Si O O O Si O O O O Si O O O O Si O O O O Si Si O O Si Si O O Si O O O O O Si Si Si Si O O O Si O O O Si O O Hf O O Hf Hf Hf O O O Hf O O O O Hf O O O Hf O O Hf O O O O Hf O Hf O O Hf O O O O O O Hf Hf Hf O Hf Hf O O O Hf Hf O Hf O O O Hf O Hf O O O O O O O O Hf Hf O O Hf O O O Dy O O O O Dy C C Dy O O C O O Dy C O O O", "tags": "0100011001001011101011011001110111101000011011110111000011000001101010102222111211211221221221212221112212222111221111111222111212112121212222111111111111111111111111", "positions_angstrom": [[2.609, 7.785, 8.452], [6.937, 8.918, 10.871], [5.663, 5.964, 8.668], [4.306, 8.141, 6.503], [8.296, 1.01, 6.34], [0.691, 5.981, 17.018], [7.123, 10.474, 11.209], [8.242, 5.737, 7.663], [5.286, 4.387, 8.602], [9.102, 9.682, 12.943], [10.488, 8.053, 6.617], [6.395, 3.799, 7.593], [3.757, 2.154, 11.677], [2.153, 3.563, 5.883], [4.481, 5.64, 14.5], [1.178, 8.326, 10.58], [3.043, 5.41, 13.726], [8.825, 5.439, 6.177], [1.23, 7.352, 9.289], [3.838, 4.085, 7.94], [3.804, 1.413, 9.163], [2.391, 6.798, 13.21], [0.274, 1.742, 6.173], [7.746, 0.074, 12.691], [1.232, 8.314, 15.086], [6.728, 1.001, 6.67], [0.624, 3.317, 6.417], [2.383, 8.243, 13.986], [7.919, 6.865, 9.909], [8.276, 0.886, 10.392], [6.477, 1.127, 8.298], [5.2, 0.598, 9.192], [9.7, 4.439, 15.471], [5.757, 0.642, 10.717], [5.828, 3.521, 12.735], [6.797, 8.0, 7.687], [0.835, 4.041, 9.501], [1.538, 8.068, 6.099], [9.853, 0.628, 8.368], [2.889, 5.972, 6.428], [6.051, 10.086, 6.246], [1.304, 9.676, 11.508], [1.993, 3.14, 10.119], [4.785, 4.361, 5.523], [1.842, 0.492, 10.665], [1.004, 5.68, 9.671], [2.836, 1.771, 10.432], [9.453, 1.536, 9.628], [9.567, 6.902, 5.879], [9.982, 2.976, 10.019], [0.719, 4.773, 15.914], [7.623, 7.504, 11.414], [9.976, 4.324, 5.848], [4.895, 9.647, 8.568], [7.15, 6.618, 8.48], [6.222, 2.207, 5.686], [10.328, 10.208, 11.992], [3.424, 4.578, 12.366], [7.487, 4.775, 5.414], [0.604, 3.731, 7.972], [3.409, 4.463, 6.406], [5.507, 8.925, 7.249], [6.265, 3.812, 5.972], [4.591, 3.581, 11.742], [2.202, 9.364, 12.785], [0.049, 7.833, 8.269], [0.875, 3.272, 16.778], [2.859, 7.511, 6.868], [5.111, 3.889, 10.163], [9.984, 9.557, 6.268], [8.828, 8.165, 12.407], [9.77, 0.587, 6.761], [8.934, 3.597, 22.572], [1.942, 8.848, 22.579], [7.185, 10.262, 23.057], [3.685, 1.202, 24.586], [0.069, 4.757, 20.89], [4.73, 7.262, 15.971], [2.041, 3.217, 20.563], [5.436, 2.349, 24.16], [7.261, 1.689, 17.146], [7.11, 10.079, 20.874], [3.69, 8.893, 24.537], [8.649, 3.188, 16.792], [5.372, 4.388, 18.771], [1.938, 6.126, 22.769], [7.188, 6.453, 24.581], [1.175, 9.474, 18.602], [7.186, 5.012, 23.056], [1.937, 3.598, 22.575], [5.032, 7.041, 19.592], [5.44, 3.595, 22.573], [3.686, 10.261, 23.06], [1.686, 1.82, 18.241], [8.936, 8.846, 22.575], [9.006, 8.554, 20.42], [0.188, 6.453, 24.584], [5.435, 0.875, 22.772], [7.187, 1.203, 24.582], [4.306, 8.766, 17.356], [0.342, 5.954, 19.261], [8.942, 4.52, 18.595], [8.936, 2.35, 24.157], [3.688, 3.644, 24.531], [2.143, 7.043, 19.297], [1.939, 7.597, 24.161], [1.937, 0.876, 22.771], [0.186, 1.204, 24.584], [3.689, 6.451, 24.582], [3.07, 2.9, 16.871], [7.3, 7.566, 20.577], [9.12, 2.041, 18.68], [0.187, 10.263, 23.06], [3.687, 5.012, 23.055], [0.102, 0.655, 19.113], [0.281, 2.164, 20.549], [5.398, 3.203, 20.484], [3.669, 5.695, 19.004], [7.262, 4.71, 20.88], [3.667, 9.511, 20.807], [9.452, 9.973, 14.518], [5.438, 7.598, 24.157], [1.937, 2.349, 24.159], [0.186, 8.894, 24.535], [5.548, 8.754, 20.458], [3.729, 4.748, 20.93], [7.343, 2.219, 20.606], [8.937, 0.873, 22.769], [1.816, 8.71, 20.392], [5.435, 8.847, 22.572], [7.289, 0.893, 19.067], [5.478, 1.818, 19.027], [5.438, 6.124, 22.767], [5.831, 9.794, 18.567], [7.184, 8.895, 24.532], [9.226, 1.613, 15.268], [7.187, 3.646, 24.533], [0.205, 7.446, 20.79], [0.184, 3.645, 24.53], [0.187, 5.013, 23.057], [8.938, 7.598, 24.16], [8.938, 6.125, 22.769], [0.224, 10.056, 20.904], [8.986, 3.392, 20.387], [4.785, 0.378, 16.872], [3.838, 8.401, 14.656], [6.691, 7.152, 15.019], [0.126, 8.258, 16.867], [6.699, 7.298, 17.174], [1.892, 4.798, 14.766], [6.894, 6.41, 12.278], [8.904, 9.988, 18.97], [7.155, 6.008, 19.094], [7.419, 7.385, 16.09], [1.931, 2.664, 17.305], [6.605, 5.068, 13.951], [10.097, 0.017, 16.554], [9.296, 7.227, 18.758], [9.583, 0.436, 15.477], [1.926, 4.492, 19.019], [8.615, 7.669, 16.019], [5.33, 2.692, 17.091], [4.942, 9.857, 17.549], [6.996, 4.046, 16.06], [3.64, 2.189, 20.732], [3.808, 5.985, 17.06]]}, "structure_after_r2SCAN": {"cell_angstrom": [10.5, 10.5, 30.0], "elements": "O O O O O O Si O Si Si Si O O O O O Si Si Si O O O O O O Si Si Si O O O Si O O O O Si O O O O Si O O O O Si Si O O Si Si O O Si O O O O O Si Si Si Si O O O Si O O O Si O O Hf O O Hf Hf Hf O O O Hf O O O O Hf O O O Hf O O Hf O O O O Hf O Hf O O Hf O O O O O O Hf Hf Hf O Hf Hf O O O Hf Hf O Hf O O O Hf O Hf O O O O O O O O Hf Hf O O Hf O O O Dy O O O O Dy C C Dy O O C O O Dy C O O O", "tags": "0100011001001011101011011001110111101000011011110111000011000001101010102222111211211221221221212221112212222111221111111222111212112121212222111111111111111111111111", "positions_angstrom": [[2.609, 7.785, 8.452], [6.976, 8.941, 10.844], [5.663, 5.964, 8.668], [4.306, 8.141, 6.503], [8.296, 1.01, 6.34], [1.1, 6.015, 16.636], [7.136, 10.499, 11.188], [8.242, 5.737, 7.663], [5.286, 4.387, 8.602], [9.226, 9.739, 12.766], [10.488, 8.053, 6.617], [6.395, 3.799, 7.593], [3.782, 2.139, 11.609], [2.153, 3.563, 5.883], [4.764, 5.802, 14.065], [1.172, 8.364, 10.522], [3.321, 5.575, 13.333], [8.825, 5.439, 6.177], [1.228, 7.342, 9.279], [3.838, 4.085, 7.94], [3.855, 1.458, 9.082], [2.717, 6.96, 12.748], [0.274, 1.742, 6.173], [7.827, 0.082, 12.646], [1.473, 8.23, 14.729], [6.728, 1.001, 6.67], [0.624, 3.317, 6.417], [2.622, 8.335, 13.651], [8.036, 6.958, 9.793], [8.226, 0.941, 10.339], [6.477, 1.127, 8.298], [5.214, 0.599, 9.186], [10.084, 4.494, 15.066], [5.734, 0.621, 10.722], [5.931, 3.405, 12.649], [6.797, 8.0, 7.687], [0.834, 4.039, 9.504], [1.538, 8.068, 6.099], [9.853, 0.628, 8.368], [2.889, 5.972, 6.428], [6.051, 10.086, 6.246], [1.345, 9.773, 11.322], [2.072, 3.211, 10.054], [4.785, 4.361, 5.523], [1.849, 0.561, 10.436], [0.981, 5.687, 9.662], [2.874, 1.826, 10.334], [9.531, 1.481, 9.696], [9.567, 6.902, 5.879], [10.051, 2.947, 10.045], [1.091, 4.835, 15.52], [7.76, 7.554, 11.302], [9.976, 4.324, 5.848], [4.895, 9.647, 8.568], [7.15, 6.618, 8.48], [6.222, 2.207, 5.686], [10.344, 10.35, 11.706], [3.627, 4.648, 12.037], [7.487, 4.775, 5.414], [0.604, 3.731, 7.972], [3.409, 4.463, 6.406], [5.507, 8.925, 7.249], [6.265, 3.812, 5.972], [4.715, 3.505, 11.642], [2.29, 9.552, 12.572], [0.049, 7.833, 8.269], [1.324, 3.311, 16.306], [2.859, 7.511, 6.868], [5.264, 3.763, 10.087], [9.984, 9.557, 6.268], [8.984, 8.221, 12.234], [9.77, 0.587, 6.761], [9.461, 3.507, 22.034], [2.468, 8.758, 22.041], [7.711, 10.172, 22.52], [4.211, 1.112, 24.049], [0.576, 4.678, 20.358], [5.031, 7.38, 15.571], [2.551, 3.141, 20.034], [5.963, 2.259, 23.622], [7.756, 1.648, 16.61], [7.668, 9.986, 20.307], [4.217, 8.803, 24.0], [9.09, 3.2, 16.362], [5.85, 4.297, 18.239], [2.464, 6.036, 22.232], [7.714, 6.363, 24.044], [1.67, 9.389, 18.074], [7.713, 4.922, 22.518], [2.464, 3.508, 22.037], [5.555, 6.962, 19.087], [5.966, 3.505, 22.036], [4.212, 10.171, 22.523], [2.184, 1.792, 17.667], [9.463, 8.756, 22.038], [9.494, 8.501, 19.901], [0.714, 6.363, 24.046], [5.962, 0.785, 22.234], [7.713, 1.113, 24.044], [4.636, 8.821, 17.004], [0.902, 5.941, 18.814], [9.346, 4.426, 18.079], [9.462, 2.26, 23.62], [4.214, 3.554, 23.994], [2.711, 6.97, 18.911], [2.465, 7.507, 23.624], [2.464, 0.786, 22.233], [0.712, 1.114, 24.047], [4.215, 6.361, 24.045], [3.522, 2.895, 16.27], [7.804, 7.485, 20.082], [9.619, 1.964, 18.159], [0.713, 10.173, 22.522], [4.214, 4.922, 22.518], [0.624, 0.603, 18.55], [0.803, 2.094, 19.994], [5.905, 3.109, 19.962], [4.198, 5.613, 18.521], [7.764, 4.618, 20.352], [4.2, 9.457, 20.285], [9.782, 9.968, 14.275], [5.964, 7.508, 23.62], [2.463, 2.259, 23.622], [0.712, 8.804, 23.998], [6.069, 8.672, 19.937], [4.258, 4.646, 20.405], [7.858, 2.121, 20.084], [9.463, 0.783, 22.232], [2.343, 8.682, 19.876], [5.962, 8.757, 22.035], [7.809, 0.816, 18.53], [5.995, 1.727, 18.505], [5.964, 6.034, 22.23], [6.344, 9.745, 18.034], [7.711, 8.805, 23.994], [9.772, 1.67, 14.818], [7.713, 3.556, 23.996], [0.716, 7.418, 20.278], [0.71, 3.555, 23.993], [0.713, 4.923, 22.519], [9.464, 7.508, 23.623], [9.464, 6.035, 22.232], [0.722, 10.006, 20.356], [9.484, 3.31, 19.874], [5.307, 0.334, 16.34], [4.082, 8.544, 14.286], [6.965, 7.248, 14.585], [0.368, 8.283, 16.523], [7.03, 7.3, 16.745], [2.196, 4.946, 14.336], [7.095, 6.356, 12.055], [9.436, 9.875, 18.353], [7.647, 5.936, 18.592], [7.717, 7.416, 15.651], [2.4, 2.664, 16.751], [6.816, 5.038, 13.712], [10.697, 0.129, 16.146], [9.754, 7.132, 18.294], [10.092, 0.507, 15.112], [2.441, 4.445, 18.505], [8.918, 7.675, 15.562], [5.789, 2.609, 16.592], [5.4, 9.852, 17.089], [7.387, 4.058, 15.662], [4.141, 2.095, 20.174], [4.196, 6.022, 16.587]]}, "notes_on_the_results": {"known_limit": "Where our DFT code holds a lanthanide's 4f shell in the core, it uses pslibrary's PAW files with an added f projector. That projector was set by agreement with VASP, so a repeat in VASP isn't wholly independent. "}, "run_times": ["melt and quench of 2 cells with the learned potential PET-MAD, 64 runs (166 atoms): 3,417 to 6,874 s each on 4 vCPUs (AMD EPYC, Intel Xeon).", "r²SCAN relaxation in our DFT code, 124 runs (166 atoms): 164 to 922 s each on 16 vCPUs (AMD EPYC, Intel Xeon).", "HSE06 single point in our DFT code, 4 runs (166 atoms): 474 to 797 s each on 16 vCPUs (AMD EPYC, Intel Xeon)."]}